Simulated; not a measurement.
{"formula": "PrP3O9", "space_group": "C222_1", "property": "refractive index and optical absorption", "method": {"name": "r²SCAN by independent particles, moved to HSE06's gap, without excitons, local fields, phonons or spin–orbit coupling", "program": "our DFT code"}, "notes": ["The 4f electrons of Pr are held in the core, so every transition from or to them is missing, and the real crystal can absorb light below these onsets.", "The onsets share the error of HSE06's gap. In our tests on 19 crystals other than halides to which it gave over 6 eV, HSE06 missed the measured gap, mostly an edge of absorption, by 0.65 eV on average, and was usually too narrow.", "The remaining notes are on the crystal's structure and ground state.", "Pr is calculated as trivalent, with its 4f electrons held in the core, so their moment and levels are left out. Its PAW file is pslibrary's, regenerated with an added f projector that was set by agreement with VASP.", "Pr's filled 4f level can really lie above the anions' bands, and narrow the gap greatly.", "The gap in r²SCAN is usually too narrow, unless a real 4f level lies inside it."], "caution": "The crystal's structure or ground state is in some doubt; see the notes after the results.", "structure": {"cell": {"a": 8.601, "b": 11.269, "c": 7.361}, "sites": [["Pr", "4a", 0.1241, 0, 0], ["P", "4a", 0.7482, 0, 0], ["P", "8c", 0.009, 0.3259, 0.5475], ["O", "4b", 0, 0.6233, 0.25], ["O", "8c", 0.0213, 0.1968, 0.9583], ["O", "8c", 0.1387, 0.3914, 0.0421], ["O", "8c", 0.1527, 0.3731, 0.4631], ["O", "8c", 0.1539, 0.0196, 0.3333]], "relaxed_in": "r²SCAN", "starting_structure": "a measured one from the Crystallography Open Database"}, "values": {"refractive_index_at_long_wavelengths": 1.61, "electronic_permittivity": 2.6, "refractive_index_at_589_nm": 1.62, "refractive_index_at_589_nm_by_polarisation": {"along a": 1.64, "along b": 1.63, "along c": 1.6}, "birefringence_at_long_wavelengths": 0.03, "birefringence_at_589_nm": 0.031, "abbe_number": 74, "onset_of_direct_absorption_at_1_per_μm_eV": 7.79, "onset_above_band_gap_eV": 0.33, "onset_of_direct_absorption_at_10_per_μm_eV": 8.29, "direct_absorption_at_589_nm_per_μm": 0, "efficiency_of_an_ideal_solar_cell_0.5_μm_thick_by_direct_absorption_percent": 0.0}, "ground_state": {"method": "r²SCAN", "program": "our DFT code", "energy_above_hull_meV_per_atom": 0, "magnetic_order_without_4f_moments": "none"}, "notes_on_the_results": {"notes": ["Every transition is moved up by 1.18 eV, which makes the least direct gap 7.47 eV, as in HSE06. That is also its band gap.", "The transition across r²SCAN's least direct gap, at Γ, is weak: its Kane energy 2|p|²/m is 0.04 eV, as a mean over polarisations (0.00 along a, 0.13 along b and 0.00 along c). That is summed over the 2 transitions within about 0.03 eV of the lowest. The first transition at that point whose mean Kane energy is 1 eV or more lies 1.47 eV higher.", "Direct absorption that is under 1 per μm, but can still matter in a thick piece, begins at the least direct gap of 7.47 eV.", "Some polarisation reaches 1 per μm at 7.75 eV, and at 7.91 eV all of them do, a spread of 0.16 eV. By axis, it is first reached at 7.77 eV along a, 7.75 eV along b and 7.91 eV along c.", "Up to 14 eV, the mean ε₂, smoothed, has peaks of 2.4 at 9.4 eV, 3.3 at 11.0 eV and 3.1 at 12.2 eV.", "The remaining notes are on the crystal's structure and ground state.", "Learned potentials relaxed some other structures of this formula and put them higher, and DFT didn't calculate them, so one may still be lower."], "on_the_method": {"known_error": "We have no test with 4f electrons held in the core, and in our tests on 54 other crystals with direct gaps over 1.2 eV, it missed the refractive index measured below the gap by 3% on average."}}, "run_times": {"this_property": ["Our DFT code, HSE06 single point with band energies (26 atoms, 3×3×3 k-mesh, bands at 7 k-points): 3.0 min on 16 vCPUs (AMD EPYC).", "Our DFT code, r²SCAN single point with independent-particle optics, 2 runs (26 atoms, 48 k-points): 35 s (1 k-point for the optics, 63 empty bands) and 7.2 min (93 empty bands) on 4 vCPUs (AMD EPYC).", "Together these used 78 vCPU-minutes."]}}